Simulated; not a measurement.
{"formula": "K2Zn2Si8O19", "space_group": "C2", "property": "surface energy and band edges", "of": {"face": "(0 0 1)", "terminations": ["half a plane of Zn, with SiO at 0.18 Å beneath it as cut", "half a plane of Zn, with K at 0.70 Å beneath it as cut"]}, "method": {"name": "r²SCAN on a slab", "program": "dft"}, "notes": ["The cut leaves half of one plane on each side, and a face that ends in a whole plane can have very different values.", "The cut breaks 14.3 K–O (2.82 to 3.50 Å), 5.7 Zn–O (1.90 to 2.01 Å) and 2.9 Si–O (1.64 Å) bonds per nm², for the two new faces together.", "The slab's two sides differ, so its energy and stress are their means, and any pair of numbers is in the order of the terminations.", "The slab is bare and stoichiometric. A learned potential (PET-OMat) chose its cut.", "The remaining notes are on the crystal's structure and ground state.", "The gap in r²SCAN is typically 20 to 30% too narrow, by our tests."], "caution": "Some of these results are doubtful; see the notes after them.", "values": {"mean_surface_energy_J_per_m2": null, "ionisation_energy_eV": null, "electron_affinity_eV": null}, "structure": {"cell": {"a": 13.776, "b": 5.075, "c": 12.457, "beta": 107.15}, "sites": [["K", "4c", 0.123, 0, 0.1475], ["Zn", "4c", 0.1997, 0.037, 0.9115], ["Si", "4c", 0.0029, 0.6689, 0.6667], ["Si", "4c", 0.073, 0.5286, 0.9246], ["Si", "4c", 0.1255, 0.18, 0.4263], ["Si", "4c", 0.2051, 0.9453, 0.6601], ["O", "2a", 0, 0.6294, 0], ["O", "4c", 0.0138, 0.6412, 0.7988], ["O", "4c", 0.0345, 0.3933, 0.3963], ["O", "4c", 0.0822, 0.8937, 0.3789], ["O", "4c", 0.0824, 0.2159, 0.9288], ["O", "4c", 0.1075, 0.7524, 0.6447], ["O", "4c", 0.1771, 0.1647, 0.5601], ["O", "4c", 0.1821, 0.6781, 0.9661], ["O", "4c", 0.2061, 0.2558, 0.3603], ["O", "4c", 0.244, 0.072, 0.7816]], "relaxed_in": "r²SCAN", "starting_structure": "a calculated one from the Materials Project", "slab": {"atoms": 124, "thickness_A": 23.8, "surface_cell": {"a": 7.34, "b": 10.15, "gamma": 69.8}}}, "ground_state": {"method": "r²SCAN", "program": "dft", "energy_above_hull_meV_per_atom": 0, "magnetic_order": "none"}, "notes_on_the_results": {"notes": ["As cut, the slab has an electric field inside, from a polar cut or from charge that passes between its sides, and it wasn't relaxed. Another termination of this face needn't have one. Such a field tilts a slab's levels, and makes its energy depend on its thickness. So its figures are unreliable, and none is given as a value."], "on_the_method": {"known_error": "None applies, since it gives no value."}}, "run_times": {"this_property": ["The learned potential PET-OMat, first guess at the structure, which DFT may not use (31 atoms): 19 s on 4 vCPUs (AMD EPYC).", "The learned potential PET-OMat, screening and relaxations of candidate slabs, 4 runs: from 4.0 min (at most 128 atoms, 1 face) to 25 min (at most 128 atoms, 15 faces) on 16 vCPUs (AMD EPYC), summing to 43 min.", "r²SCAN relaxation in a fixed cell, 6 runs (cell with vacuum): from 40 s (62 atoms, 8 k-points, 8 steps) to 2.2 min (124 atoms, 6 k-points, 12 steps) on 16 vCPUs, summing to 7.5 min.", "r²SCAN single point, 13 runs: from 14 s (62 atoms, 4 k-points, cell with vacuum) to 8.7 min (124 atoms, 48 k-points, cell with vacuum) on 16 vCPUs, summing to 25 min.", "r²SCAN single point, 4 runs: from 27 s to 30 s (both of those: 31 atoms, 32 k-points) on 4 vCPUs (AMD EPYC), summing to 1.9 min.", "r²SCAN single point with band energies, 3 runs (cell with vacuum): from 91 s to 2.5 min (both of those: 93 atoms, 8 k-points, bands at 18 k-points) on 16 vCPUs, summing to 6.0 min.", "r²SCAN single point with band energies, 2 runs (31 atoms, bands at 1 k-point): 15 s (16 k-points) and 20 s (25 k-points) on 4 vCPUs (AMD EPYC).", "HSE06 single point with band energies (31 atoms, 16 k-points, bands at 1 k-point): 25 s on 16 vCPUs (AMD EPYC).", "HSE06 single point, 3 runs (62 atoms, cell with vacuum): from 56 s (3 k-points) to 64 s (4 k-points) on 16 vCPUs (AMD EPYC), summing to 3.0 min.", "Together these used 23 vCPU-hours.", "These runs were for 4 cuts of its faces together."]}}